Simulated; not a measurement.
{"formula": "Sr2ScWO6", "space_group": "P-1", "property": "effective masses", "method": {"name": "r²SCAN+U without spin–orbit coupling or phonons, as the bare bands' conductivity masses, averaged over each edge's carriers at 300 K", "program": "The DFT code and BoltzTraP2 26.3.1"}, "notes": ["A carrier's mass is the harmonic mean over directions.", "The distance to the next band is the least at one k-point, among the states within 0.1 eV of the edge.", "Spin–orbit coupling on its heavy atoms can change the masses markedly.", "The moments are held in their order, which a real crystal may have lost at 300 K. Another order, even of nearly the same energy, can halve or double a heavy mass.", "Values are capped at 50 mₑ. A heavier mass is only rough, and the interpolation's noise can make it far too light.", "These masses can depend strongly on the U, and with the same U two codes differed by a quarter in one of our tests. Real carriers in such a crystal may hop as small polarons, which are left out.", "The remaining notes are on the crystal's structure and ground state.", "The crystal's structure is within 0.1 Å of space group C2/m.", "The gap in r²SCAN+U may be too narrow, but a U on Mo or W can also open a gap in a crystal that is really a metal.", "The magnetic orders were compared without spin–orbit coupling, which is strong on W, and can change which is lowest.", "r²SCAN+U can choose the wrong magnetic order, or give one to a crystal that really has none.", "A U can give moments to a compound with one d electron that really has none, as it does the metal SrVO₃, and VO₂, whose ions really pair.", "With a U, an order of the d orbitals can distort a crystal far more than it really does."], "caution": "Some of these results are doubtful; see the notes after them.", "structure": {"cell": {"a": 5.654, "b": 5.661, "c": 5.662, "alpha": 119.35, "beta": 118.98, "gamma": 91.38}, "sites": [["Sr", "2i", 0.2424, 0.7507, 0.4921], ["Sc", "1a", 0, 0, 0], ["W", "1e", 0.5, 0.5, 0], ["O", "2i", 0.2173, 0.7085, 0.9989], ["O", "2i", 0.2219, 0.2203, 0.5089], ["O", "2i", 0.3266, 0.2589, 0.0603]], "relaxed_in": "r²SCAN+U (U = 3 eV on W)", "starting_structure": "a calculated one from the Alexandria database"}, "values": {"electron_mass_mₑ": 0.85, "electron_masses_by_direction_mₑ": {"along c": 0.56, "along [111]": 0.58, "along [1−10]": "over 50"}, "electron_density_of_states_mass_mₑ": 1.9, "effective_density_of_conduction_states_at_300_K_per_cm3": 6.5e+19, "distance_to_the_next_conduction_band_of_its_spin_eV": 0.08, "hole_mass_mₑ": 5.5, "hole_masses_by_direction_mₑ": {"at 14° from the normal to the ab plane": 3.4, "at 14° from [1−10]": 4.2, "along [110]": "over 50"}, "hole_density_of_states_mass_mₑ": 11, "effective_density_of_valence_states_at_300_K_per_cm3": 9.4e+20, "distance_to_the_next_valence_band_of_its_spin_eV": 2.28}, "ground_state": {"method": "r²SCAN+U", "program": "dft", "energy_above_hull_meV_per_atom": 0, "magnetic_order": "antiferromagnetic"}, "notes_on_the_results": {"notes": ["Electrons: 0.56 mₑ along c, 0.58 along [111] and over 93 along [1−10], with a harmonic mean of 0.85. Their density-of-states mass, with all bands and valleys, is 1.88 mₑ. At the edge's own wavevector, the next band of its spin lies 0.15 eV higher. Among the states within 0.1 eV of the edge, that vertical distance falls to about 0.08 eV.", "Holes: 3.36 mₑ at 14° from the normal to the ab plane, 4.25 at 14° from [1−10] and 83 along [110], with a harmonic mean of 5.50. Their density-of-states mass, with all bands and valleys, is 11.2 mₑ. At the edge's own wavevector, the next band of its spin lies 2.61 eV lower. Among the states within 0.1 eV of the edge, that vertical distance falls to about 2.28 eV.", "The magnetic cell is twice as large as the crystal's primitive cell. That folds the bands, so the next band can be the same one, brought from another wavevector.", "The remaining notes are on the crystal's structure and ground state.", "The crystal's relaxation began in space group C2/m with 10 atoms in the primitive cell, and didn't keep that symmetry.", "The lowest calculated mixture of competing phases rests on the fitted energy of W, with which that metal's compounds are usually off by 0.1 eV for each of its atoms, and seldom by over 0.3. Alloys and other metal-rich compounds of W are left out in r²SCAN+U, and one of them might lower the mixture.", "The pattern of the opposed spins is in doubt, since the order that was lowest in rougher runs seems to lack a change of structure by which the ground state gained."], "on_the_method": {"known_error": "We have no test on magnets or on bands as narrow as its holes', whose masses depend strongly on the functional and the U, and whose real carriers often hop as small polarons."}}, "run_times": {"this_property": ["r²SCAN+U single point with band energies, 5 runs (20 atoms, 192 k-points, spin-polarised): from 51 s (bands at 110 k-points) to 2.1 min (bands at 307 k-points) on 16 vCPUs (AMD EPYC), summing to 6.4 min.", "BoltzTraP2, band interpolation and Boltzmann transport (20 atoms, 8 bands, 642 irreducible k-points): 11 s on 4 vCPUs (AMD EPYC).", "Together these used 1.7 vCPU-hours."]}}